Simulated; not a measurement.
{"step": "cyclo[C(O)CH2CHCHCHCHCH2CH]* → cyclo[C(O)CH2CHCHCHCHCHCH]* + H*", "face": "Cu(111)", "about": "Part of a network of reactions for the thermal atomic layer deposition of Cu on itself. The slab was cut from the crystal at rev-vdW-DF2's lattice (a = 3.608 Å), and is 6.2 Å thick, with its lowest 50% of atoms held. In rev-vdW-DF2's tests of this slab with Cl, CO and an adatom, a finer k-mesh than the energies' moved an energy of adsorption by up to 0.02 eV (1.4%), a wider cell (where the site was the same) by 0.03 eV (2.2%), and more held layers by 0.04 eV (3.0%), where the percentages are of those energies' mean size.", "method": "Plane-wave PAW DFT in our DFT code. rev-vdW-DF2 made the structures and vibrations, from starts that learned potentials proposed, and r²SCAN+rVV10, optB88-vdW and RPBE are single points on those structures. optB88-vdW is close kin to rev-vdW-DF2, so their agreement shows little, and RPBE has no dispersion, so it binds large fragments too weakly. A star marks what is adsorbed. Each fragment is alone in its cell on a clean face, where a film that grows is crowded and rough. Energies are electronic, with no zero-point energy unless they say so. The slab is Cu64, with its lowest 32 atoms held, in a cell of 0.90 nm² by 22.5 Å, with a dipole correction. Its k-mesh is 2×2 shifted for structures and 4×4 shifted for energies, which are extrapolated from a Gaussian smearing of 0.2 eV. Each energy had a search for lower electronic states. rev-vdW-DF2's also tested for a magnet, and the other methods have spin only where it found one. Wavenumbers are with the slab held still, so by the reduced mass the stretch of a bond to one of its atoms is too low, by up to about half where that atom is much the lighter. Reactants and products are each at their lowest found, and apart, from runs that aren't among those timed here. Atoms count as bonded within 1.22 times the sum of their covalent radii plus 0.1 Å, and hollows of different stacking aren't told apart.", "search": "The learned potential PET-MAD began 18 scans and 40 guesses with the bonds half made, and refined the lowest, which it also tried at 24 other places. Another learned potential climbed from 32 copies of the lowest tops. DFT tried 3 of the lowest paths, and a lower one may exist. Moves between sites and conformers are taken to be faster than the step. One calculator jumped between all these structures, which is the likely cause of any warning on its trajectory's energy.", "known_errors": ["Against 15 barriers of small molecules on Ru, Rh, Ir and NiAl, derived from measurements (three are those of functionals that match molecular beams, one of them RPBE), the mean absolute error was 0.41 eV (46% of the mean size) in rev-vdW-DF2, 0.50 (55%) in r²SCAN+rVV10, 0.35 (39%) in optB88-vdW and 0.16 (18%) in RPBE. On average rev-vdW-DF2 put the 7 from the gas 0.56 eV (77%) too low, the 5 splittings on the surface 0.29 eV (31%) too low and the 3 recombinations 0.28 eV (22%) too high. In rev-vdW-DF2, 29 differences between them of over 0.2 eV (0.87 on average) were 58% off, and 86% had the right sign. So rev-vdW-DF2 missed our pass mark (0.2 eV and 25%, with differences under 50% off and 85% right in sign). RPBE met it. Trends between faces are barely tested. No measured case had a halogen, a precursor or a large ligand, or was on Mo or a silicide.", "A random 162 steps were searched again on PET-MAD alone, about three times as hard and from another seed. In rev-vdW-DF2 its top was over 0.1 eV lower (about 14% of a typical barrier) in 24, and that much higher in 11. Only 10 of the lower ones were converged saddles that lead to the products, and those were at most 0.5 eV lower.", "As a test of the program alone, VASP made r²SCAN+rVV10 single points on the same structures for 1099 steps of smaller fragments without spin. Its barriers differed from our DFT code's by a mean 0.004 eV (0.6% of their mean size), and by at most 0.03."], "outcome": "The top is a saddle that was converged on DFT's forces, with a negative curvature along its mode. DFT relaxations from its two sides gave the structures before and after it. Those could stop at 0.05 eV/Å, so either may be a shelf and no true minimum.", "top_above_the_reactants_eV": {"rev-vdW-DF2": 0.94, "r²SCAN+rVV10": 0.99, "optB88-vdW": 0.97, "RPBE": 1.01, "range": "0.07 eV, 7% of their mean size (0.05 eV without RPBE)"}, "reaction_energy_eV": {"rev-vdW-DF2": 0.06, "r²SCAN+rVV10": -0.06, "optB88-vdW": 0.11, "RPBE": 0.17, "range": "0.23 eV, of values near zero (0.17 eV without RPBE)", "signs": "differ"}, "rates": {"about": "By transition-state theory, at kT/h over the highest in free energy of the top and the two sides, with no tunnelling, diffusion or count of equivalent paths. Where two fragments meet, a constant is per site, and is to be multiplied by both coverages. The adsorbate's atoms vibrate harmonically on a rigid slab, with imaginary modes and those under 50 cm⁻¹ raised to that, which understates the entropy of what is loosely bound.", "°C": [200, 300, 400], "forward": {"rev-vdW-DF2_zero_point_change_to_the_top_eV": -0.19, "rev-vdW-DF2_prefactor_over_the_top_at_300_°C_per_s": "1.0e+13", "log10_rate_constant_per_s": {"rev-vdW-DF2": [4.9, 6.4, 7.4], "r²SCAN+rVV10": [4.4, 6.0, 7.1], "optB88-vdW": [4.6, 6.1, 7.2], "RPBE": [4.2, 5.8, 7.0], "range": [0.7, 0.6, 0.4], "range_without_RPBE": [0.5, 0.4, 0.3]}}, "backward": {"rev-vdW-DF2_zero_point_change_to_the_top_eV": -0.05, "rev-vdW-DF2_prefactor_over_the_top_at_300_°C_per_s": "1.1e+13", "log10_rate_constant_per_s": {"rev-vdW-DF2": [4.1, 5.7, 6.9], "r²SCAN+rVV10": [2.3, 4.2, 5.6], "optB88-vdW": [4.3, 5.8, 7.0], "RPBE": [4.5, 6.0, 7.1], "range": [2.2, 1.8, 1.5], "range_without_RPBE": [2.0, 1.6, 1.4]}}}, "in_rev-vdW-DF2": {"apart": {"cyclo[C(O)CH2CHCHCHCHCH2CH]*": "O to 2 Cu; C to 1 Cu (×5)", "H*": "H to 3 Cu", "cyclo[C(O)CH2CHCHCHCHCHCH]*": "O to 2 Cu; C to 1 Cu (×4)"}, "along_the_path": {"before": {"eV_against_the_top_on_the_structures_mesh": -0.93, "parting_C5–H7_Å": 1.1, "bonded": "O to 2 Cu; C to 1 Cu (×5)"}, "top": {"eV_against_the_top_on_the_structures_mesh": 0.0, "parting_C5–H7_Å": 1.62, "bonded": "O to 2 Cu; C to 1 Cu (×3); H to 1 Cu"}, "after": {"eV_against_the_top_on_the_structures_mesh": -0.81, "parting_C5–H7_Å": 3.0, "bonded": "O to 2 Cu; C to 1 Cu (×3); H to 3 Cu"}}, "at_the_top": {"bonds_to_the_slab_Å": {"O1–Cu(s)": [2.1, 2.15], "C3–Cu(s)": [2.3], "H7–Cu(s)": [1.66], "C10–Cu(s)": [2.36], "C14–Cu(s)": [2.15]}, "own_bonds_Å": {"O1–C2": 1.32, "C2–C3": 1.4, "C3–C5": 1.47, "C5–C8": 1.41, "C8–C10": 1.41, "C10–C12": 1.43, "C12–C14": 1.42, "C2–C16": 1.51, "C14–C16": 1.51}, "bader_charge_e": -0.8, "bader_charges_e": {"O1": -1.11, "C2": 0.62, "C3": -0.14, "C5": -0.03, "C8": -0.02, "C10": -0.09, "C12": -0.1, "C14": -0.11, "C16": 0.04}, "work_function_eV": {"clean": 5.02, "with_it": 3.99}, "d_band_centre_of_the_bonded_atoms_when_clean_eV": -2.44, "largest_move_of_a_slab_atom_Å": 0.14, "wavenumbers_cm-1": "1123i 57 83 92 115 183 186 204 218 265 296 329 455 460 493 547 613 631 664 722 736 776 812 823 854 878 902 905 937 966 1040 1120 1149 1206 1240 1253 1275 1291 1298 1343 1388 1405 1426 1445 1466 1488 2850 2902 2934 3000 3002 3012 3018 3036", "structure_Å": "O1 0.00 0.00 1.71; C2 -1.00 0.69 2.22; C3 -2.32 0.24 2.10; H4 -2.39 -0.85 1.91; C5 -3.56 0.82 2.63; H6 -4.13 0.13 3.27; H7 -4.57 0.35 1.45; C8 -3.88 2.18 2.84; H9 -4.87 2.31 3.29; C10 -3.32 3.41 2.43; H11 -4.01 4.25 2.57; C12 -1.99 3.89 2.17; H13 -1.94 4.99 2.10; C14 -0.73 3.25 2.27; H15 0.10 3.94 2.46; C16 -0.61 1.92 2.99; H17 -1.22 1.97 3.91; H18 0.44 1.77 3.28; Cu(s) -0.44 -1.17 0.03; Cu(s) 0.83 1.09 0.05; Cu(s) -1.86 1.09 0.01; Cu(s) -4.41 1.09 -0.03; Cu(s) -3.09 3.35 0.09; Cu(s) -0.48 3.30 0.14"}}, "run_times": ["a search for a fragment's poses with the learned potential PET-MAD (82 atoms): 1,053 s on 16 vCPUs (Intel Xeon).", "a search for a step's saddles with the learned potential PET-MAD (82 atoms): 779 s on 16 vCPUs (AMD EPYC).", "rev-vdW-DF2 search for a saddle and its ends in our DFT code, with the learned potential PET-MAD choosing the steps (82 atoms): 1,033 s on 16 vCPUs (AMD EPYC).", "rev-vdW-DF2 relaxation of a slab in our DFT code (64 atoms): 33 s on 16 vCPUs (AMD EPYC).", "rev-vdW-DF2 single point on a slab in our DFT code, with a search for lower electronic states, 3 runs (64 to 82 atoms): 61 to 3,325 s each on 16 vCPUs (AMD EPYC, Intel Xeon).", "r²SCAN+rVV10 single point on a slab in our DFT code, with a search for lower electronic states, 2 runs (64 to 82 atoms): 156 to 264 s each on 16 vCPUs (AMD EPYC, Intel Xeon).", "optB88-vdW single point on a slab in our DFT code, with a search for lower electronic states, 2 runs (64 to 82 atoms): 51 to 71 s each on 16 vCPUs (AMD EPYC).", "RPBE single point on a slab in our DFT code, with a search for lower electronic states, 2 runs (64 to 82 atoms): 42 to 55 s each on 16 vCPUs (AMD EPYC).", "searches for saddles and their ends with a learned potential, and not DFT (82 atoms): 7 s on one shared H100.", "rev-vdW-DF2 force constants of an adsorbate by finite differences in our DFT code, 3 runs (82 atoms): 388 to 992 s each on 16 vCPUs (AMD EPYC, Intel Xeon)."]}